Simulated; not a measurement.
{"formula": "Mn3Fe2Ge3O12", "space_group": "Ia-3d", "property": "electric field gradients and quadrupole couplings", "method": {"name": "r²SCAN+U (U = 1.7 eV on Mn and 2.5 eV on Fe)", "program": "dft", "known_error": "In our tests on 74 crystals, none a known magnet or with a U, 83 quadrupole couplings lay typically 10% from the measured ones, but small ones can be far off, and in four salts with nearly degenerate d orbitals Fe's Mössbauer splittings were mostly 1.6 to 3 times too large."}, "notes": ["The gradients are for atoms at rest. Vzz is the tensor's principal value of largest size. A coupling is the size of eQVzz/h, for the isotope's tabulated quadrupole moment Q (Stone, IAEA, INDC(NDS)-0833, 2021).", "The gradients are those of the magnetic state, whose order, uneven filling of the orbitals or slight distortion can give a site a gradient or an asymmetry that the structure's symmetry forbids. Where it makes a site's atoms differ, the largest is given. An NQR line leaves out the hyperfine field of that order, which would split it.", "The remaining notes are on the crystal's structure and ground state.", "In our tests on oxides, the gap in r²SCAN with a U missed measured ones by 0.5 eV on average, and was about as often too wide as too narrow.", "r²SCAN+U can choose the wrong magnetic order, or give one to a crystal that really has none."], "values": {"sites": {"Mn": {"Vzz_1e21_V_per_m2": -2.57, "asymmetry": 0.38, "Vzz_axis": "along ⟨100⟩", "isotope": "55Mn", "quadrupole_coupling_size_MHz": 20.5, "highest_NQR_line_MHz": 5.98}, "Fe": {"Vzz_1e21_V_per_m2": -0.02, "asymmetry": 0.0}, "Ge": {"Vzz_1e21_V_per_m2": -4.72, "asymmetry": 0.0, "isotope": "73Ge", "quadrupole_coupling_size_MHz": 22.4, "highest_NQR_line_MHz": 3.73}, "O": {"Vzz_1e21_V_per_m2": 8.36, "asymmetry": 0.22, "isotope": "17O", "quadrupole_coupling_size_MHz": 5.18, "highest_NQR_line_MHz": 1.54}}}, "structure": {"cell": {"a": 12.104}, "sites": [["Mn", "24c", 0.125, 0, 0.25], ["Fe", "16a", 0, 0, 0], ["Ge", "24d", 0.375, 0, 0.25], ["O", "96h", 0.0304, 0.0544, 0.6539]], "relaxed_in": "r²SCAN+U (U = 1.7 eV on Mn and 2.5 eV on Fe)", "starting_structure": "a measured one from the Crystallography Open Database"}, "ground_state": {"method": "r²SCAN+U", "program": "dft", "energy_above_hull_meV_per_atom": 16, "magnetic_order": "ferrimagnetic"}, "notes_on_the_results": {"notes": ["By Löwdin's projections, Mn's d orbitals hold 5.19 electrons, and dxy + dx²−y² − (dxz + dyz)/2 − dz² is −0.02, with z along the axis of Vzz. These counts move charge from anions to cations, so they compare only between sites with like neighbours, and to about 0.03 electron. A positive imbalance makes Vzz more positive, but uneven p orbitals, which aren't counted, often outweigh it."]}, "run_times": {"this_property": ["r²SCAN+U single point with electric field gradients (80 atoms, 4×4×4 k-mesh, spin-polarised): 2.0 min on 16 vCPUs (AMD EPYC).", "r²SCAN+U single point (80 atoms, 4×4×4 k-mesh, spin-polarised): 2.2 min on 16 vCPUs (AMD EPYC).", "Together these used 67 vCPU-minutes."]}}